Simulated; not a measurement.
{"formula": "GaBO3", "space_group": "R-3c", "property": "relaxed structure and ground state", "method": {"name": "LDA", "program": "dft", "in_general": "The crystal is relaxed with density functional theory in a plane-wave PAW code, using LDA, the local density approximation, with spin. DFT starts from a learned potential's guess (PET-MAD or PET-OMat) where that lies near the starting structure, and from the starting structure too where the guess goes far. A few collinear magnetic orders are tried wherever a moment survives, and the relaxation keeps the starting symmetry unless such an order lowers it. All this is at 0 K, for perfectly ordered crystals, without zero-point energy, spin–orbit coupling, a Hubbard U or long-range dispersion forces.", "caveats": ["Its PAW files were made for PBE, and in tests two programs' LDA formation energies typically differed by 0.01 eV per atom, and by 0.02 in oxides."]}, "values": {"volume_Å3_per_atom": 8.33, "density_g_per_cm3": 5.12, "formation_energy_eV_per_atom": -2.465, "band_gap_eV": 4.56, "least_direct_gap_eV": 4.56, "magnetic_order": "none"}, "structure": {"cell": {"a": 4.545, "c": 13.973}, "sites": [["Ga", "6b", 0, 0, 0], ["B", "6a", 0, 0, 0.25], ["O", "18e", 0.3016, 0, 0.25]], "relaxed_in": "LDA", "starting_structure": "a measured one from the Crystallography Open Database", "before_relaxation": {"space_group": "R-3c", "cell": {"a": 4.566, "c": 14.176}, "sites": [["Ga", "6b", 0, 0, 0], ["B", "6a", 0, 0, 0.25], ["O", "18e", 0.302, 0, 0.25]]}}, "measured": ["Measured at 100 K: a = 4.566 Å and c = 14.176 Å (Wang et al., Crystals, 2015; COD 1520321). The relaxed volume is 2.3% smaller. In the measured cell, the relaxed fractional coordinates put every atom within 0.01 Å of its measured place."], "notes_on_the_results": {"notes": ["Relaxed GaBO₃: space group R-3c, 10 atoms in the primitive cell, 8.33 Å³ per atom, 5.12 g/cm³", "Neighbours: Ga has 6 O at 1.97 Å [GaO₆ octahedron]. B has 3 O at 1.37 Å. O has 1 B at 1.37 Å and 2 Ga at 1.97 Å. The shortest Ga–Ga distance is 3.51 Å.", "Formation energy: −2.465 eV per atom, from α-Ga (space group Cmce), α-rhombohedral B (space group R-3m) and O₂ molecules.", "Magnetism: no moments survive from a start with parallel spins.", "Band gap (LDA): 4.56 eV, direct, at Γ."]}, "run_times": {"this_calculation": ["LDA single point, 2 runs (10 atoms): 5 s (448 k-points) and 7 s (100 k-points, spin-polarised) on 4 vCPUs (Intel Xeon).", "LDA relaxation (10 atoms, 100 k-points, 7 steps): 9 s on 4 vCPUs (Intel Xeon).", "LDA single point with band energies, 2 runs (10 atoms, 100 k-points): 6 s (bands at 14 k-points) and 7 s (bands at 90 k-points) on 4 vCPUs (Intel Xeon).", "Together these used 2.3 vCPU-minutes."]}}